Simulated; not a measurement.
{"formula": "Ta3N5", "space_group": "Cmcm", "property": "point defect", "of": {"defect": "La on Ta's site", "site": ["Ta", "8f", 0, 0.1334, 0.56]}, "method": {"name": "HSE06 supercell at one k-point, with the atoms relaxed from where r²SCAN left them after a search in PBEsol, and corrected for its size, with r²SCAN's changes of energy in a larger supercell of 160 atoms", "program": "VASP 6.6.1, with our DFT code for the band gap and the permittivities, and pydefect 0.10.1 for the correction", "known_error": "This sort of defect wasn't checked systematically, but donors' levels deeper than 0.1 eV were 0.3 eV from measured ones on average, and anion vacancies' 0.5 eV; those tests had no larger supercell and no relaxation in the hybrid. This method failed a later check on impurities of many sorts, though it would have passed without the cases in Ge. It missed 11 of 52 measured levels, and we allowed at most a fifth. With each missed one put at a band edge, it was off by 17% of the gap on average, and a guess of mid-gap by 24%. That leaves out 54 more, which it hadn't settled or hadn't been run for. Of the 33 in hosts other than Ge it missed 2, and was off by 9%, against that guess's 24%."}, "notes": ["Where La has a partly filled d or f shell, its levels are less sure, since its starting structures and spins come from semilocal functionals, and a hybrid too can misplace such a shell.", "The remaining notes are on the crystal's structure and ground state.", "The gap in r²SCAN is typically 20 to 30% too narrow, by our tests."], "structure": {"cell": {"a": 3.873, "b": 10.26, "c": 10.296}, "sites": [["Ta", "4c", 0, 0.1968, 0.25], ["Ta", "8f", 0, 0.1334, 0.56], ["N", "4c", 0, 0.7631, 0.25], ["N", "8f", 0, 0.047, 0.1188], ["N", "8f", 0, 0.3079, 0.0741]], "relaxed_in": "r²SCAN", "starting_structure": "a measured one from the Crystallography Open Database"}, "values": {"host_band_gap_eV": 2.24, "stable_charges": [4, 0, -2], "transition_levels": [{"charges": "+4/0", "above_valence_band_eV": 0.67, "below_conduction_band_eV": 1.57}, {"charges": "0/-2", "above_valence_band_eV": 1.44, "below_conduction_band_eV": 0.8}]}, "ground_state": {"method": "r²SCAN", "program": "our DFT code", "energy_above_hull_meV_per_atom": 0, "magnetic_order": "none"}, "notes_on_the_results": {"notes": ["Charges from +4 to −2 were calculated, in a supercell of 80 atoms whose images lie 10.3 Å apart. There, at one mean-value k-point, away from Γ, VASP relaxed 80 defect structures with PBEsol, and then, with r²SCAN, the best at each charge that the defect held. A relaxation stops, often at its first step in the second functional, once it is predicted to gain under 4 meV more in the first or 8 meV in the second, and that gain is counted. One that runs out of steps may have up to 50 meV left. The size correction (after Kumagai and Oba) uses a static permittivity of 33 to 56 by axis. Each of two sites of Ta had its own search through the charges. The numbers here are for the site Ta2, on which the defect costs least in r²SCAN, to within 0.05 eV, at a charge of 0.", "VASP then relaxed the perfect cell and eight of the defect's structures in HSE06, on the same lattice. The perfect cell's atoms moved by up to 0.01 Å, which gained 0.02 eV, and the defect's structures were given the same moves beforehand. The valence-band top is the perfect cell's highest level, moved by r²SCAN's step from its k-point to the true top, and the gap of 2.2 eV is HSE06's by our DFT code. These values leave out spin–orbit coupling, which hardly changes the ground state's gap.", "With r²SCAN, VASP also relaxed the states that are stable or nearly so in a larger supercell, of 160 atoms whose images lie 12.9 Å apart, and corrected them likewise. That changed their energies by +0.25 eV at +4, +0.24 eV at +3, +0.18 eV at +2, +0.02 eV at +1, +0.02 eV at 0, +0.03 eV at −1 and +0.03 eV at −2. HSE06 wasn't run in that cell, and its energies at those charges are given the same changes.", "As the Fermi level rises through the gap, the defect's charge goes from +4 to 0, then −2. (+4/0) lies 0.67 eV above the valence-band top and 1.57 eV below the conduction-band bottom. It takes more than one electron at once (negative U), and there the charge +3 lies 0.56 eV higher, +2 lies 1.09 eV higher and +1 lies 0.31 eV higher. (0/−2) lies 1.44 eV above the valence-band top and 0.80 eV below the conduction-band bottom. It takes more than one electron at once (negative U), and there the charge −1 lies 0.65 eV higher.", "Counting from the valence-band top, the study from r²SCAN's energies, in the same gap, has (+4/0) at 0.69 eV; (0/−2) at 1.33 eV.", "At a charge of −2, it has 6 N at 2.19 to 2.58 Å, where Ta had 6 N at 1.95 to 2.25 Å, and lies 0.3 Å off the site. At a charge of 0, it has 6 N at 2.33 to 2.80 Å, where Ta had 6 N at 1.95 to 2.25 Å, and lies 0.5 Å off the site, and one N atom has moved 1.0 Å away from the defect's site, and two N have formed a bond of 1.50 Å. At a charge of +4, it has 4 N at 2.18 to 2.65 Å, where Ta had 6 N at 1.95 to 2.25 Å (of which 3 N are now 2.81 to 3.83 Å away), and lies 1.7 Å off the site, and 2 N atoms have moved 1.4 Å off their sites, and two N have formed a bond of 1.11 Å.", "The defect's own relaxation in HSE06 gained 0.05 eV at +4, 0.05 eV at +3, 0.04 eV at +2, 0.04 eV at +1, 0.01 eV at 0, 0.02 eV at −1 and 0.01 eV at −2.", "The following capture's numbers are only for information, and aren't settled, since one of its two states isn't counted as stable. At a charge of +1 the defect can capture an electron from the conduction-band bottom, which frees 1.87 eV. The atoms then move, by 2.2 amu^½ Å in mass-weighted distance, and give 0.63 eV to phonons, so the emission peaks at 1.24 eV. Of that relaxation, 0.14 eV is the correction for the cell's size, mostly for the ions' polarisation beyond it. The motion and its forces are only those within the cell. By the forces that set off that motion, the phonons' mean energy is 68 meV, and so the Huang–Rhys factor is 9.3. That makes the band 0.49 eV wide at half its height in the cold, and 0.53 eV at 300 K. The two states' parabolas cross 0.61 eV up, which is the classical barrier to capture without light. Any error in HSE06's gap passes into these energies. This capture is at the level (+1/0), 0.36 eV above the valence-band top and 1.87 eV below the conduction-band bottom. That isn't among the levels above, since the state at a charge of +1 misses being stable by 0.31 eV where it comes nearest. In that state, with one unpaired electron and 55% of the atoms' spin on one N, it has 6 N at 2.31 to 2.79 Å, where Ta had 6 N at 1.95 to 2.25 Å, and lies 0.5 Å off the site, and one N atom has moved 1.1 Å away from the defect's site, and two N have formed a bond of 1.40 Å.", "The levels on the other site are only for information, and are from r²SCAN's energies in the first supercell, counted from HSE06's valence-band top. On Ta1 it costs 0.14 eV less in mid-gap, and has (+2/+1) at 0.97 eV; (+1/−2) at 1.27 eV.", "This La has no valence electron left to give once the defect's charge is −2, so at 0 and +4 the further holes are on the host's atoms. Only the nearest neighbours are listed, so longer bonds may be left out. An element's sites are numbered in the order in which the structure lists them.", "The functionals r²SCAN, HSE06 and DD-RSH-CAM agree that this defect can turn positive (a donor level) or negative (an acceptor level), and that it is stable at a charge of +4, 0 and −2. A level counts here however deep it is, and needn't dope the crystal. Of the levels that can be compared, (0/−2) differs most: r²SCAN, HSE06 and DD-RSH-CAM put it 59%, 64% and 64% of the way up their gaps, and differ by 5% of the gap. These results aren't independent: each hybrid starts from r²SCAN's structures and spins and tries no other charge, and r²SCAN takes HSE06's band edges.", "Across a series of dopants on Ta's site in this crystal, r²SCAN and HSE06 agree on the trend of the levels that both give as values. Among 7 dopants, 10 pairs of those levels have the same charges and lie at least 5% of the gap apart in some functional, and both put 10 of these pairs in the same order. That leaves out any level that one of them doesn't settle, on which they may agree less. On whether a dopant can turn positive, negative, both or neither anywhere in the gap, they agree for 10 of the 10 whose stable charges both give. DD-RSH-CAM has too few of those levels to be compared."]}, "run_times": {"this_property": ["Our DFT code, r²SCAN single point (16 atoms, 48 k-points): 7 s on 4 vCPUs (AMD EPYC).", "Our DFT code, HSE06 single point with band energies (16 atoms, 81 k-points, bands at 10 k-points): 2.4 min on 16 vCPUs (AMD EPYC).", "Our DFT code, r²SCAN single point with band energies (16 atoms, 96 k-points, bands at 4 k-points): 10 s on 4 vCPUs (AMD EPYC).", "Our DFT code, r²SCAN DFPT Γ-point phonons, permittivity and Born charges with their ground state (16 atoms, 80 k-points, further k-points of its own for the field's response): 58 s on 16 vCPUs (Intel Xeon).", "pydefect, finite-size charge corrections, 90 runs: 1 to 6 s each on 4 vCPUs, summing to 3.4 min.", "Its runs, timed or not, include those on the perfect crystal, and the semilocal search for the defect's structures."]}}